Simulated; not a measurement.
{"subject": "AlAs with Ge on 3.12% of the Al sites (6.8×10²⁰ cm⁻³)", "series": ["Dopants on 3.12% of the Al sites of AlAs (6.8×10²⁰ cm⁻³)", "Ge on Al in AlAs"], "host": {"name": "AlAs", "space_group": "F-43m", "conventional_vectors_ang": {"a": [5.679, 0.0, 0.0], "b": [0.0, 0.0, 5.679], "c": [0.0, -5.679, 0.0]}, "about": "Its lattice was relaxed beforehand in our DFT code, with r²SCAN.", "conduction_edge_at": "X", "valence_edge_at": "Γ"}, "cell": {"about": "One neutral dopant in a periodic cell with the undoped lattice, so the dopants form an ordered array, all of them substitutional, with no pairs, clusters or compensating defects. It doesn't show whether so much can be dissolved, or how much of it would be active in a real sample. In particular, one neutral dopant can't form a negative DX centre by taking another's electron.", "formula": "Al31As32Ge", "nearest_dopants_apart_ang": 11.4, "vectors_ang": [[11.357, 0.0, 0.0], [0.0, 11.357, 0.0], [0.0, 0.0, 11.357]]}, "structure": {"method": "r²SCAN in VASP 6.6.1 (our patched build), on a k-mesh of 3×3×3, through Γ, with our own optimiser. PBEsol first relaxed 6 starts with no symmetry in a cell of 64 atoms: the dopant on its site, with its neighbours moved out or in, with a bond broken in either of two ways, and shaken. r²SCAN then relaxed the lowest few there, each with the symmetry that it nearly had, and the best once more with no symmetry and a bond stretched. A form with less symmetry is taken only if it's lower by about 0.03 eV. In r²SCAN, a dopant whose valence differs from the replaced atom's began with a moment, and unless one is given lost it, or was lower without it. A hybrid's own relaxation, which wasn't run, might trap a carrier that this leaves free.", "site": "Al site, beside 4 As", "point_group": "-43m", "keeps_the_site's_symmetry": true, "dopant's_move_ang": 0.0, "bonds_ang": ["As 2.532", "As 2.532", "As 2.532", "As 2.532"], "the_replaced_atom's_bonds_ang": ["As 2.459", "As 2.459", "As 2.459", "As 2.459"], "atoms_near_the_dopant_ang": ["Ge 0.000 0.000 0.000", "As 1.462 -1.462 -1.462", "As 1.462 1.462 1.462", "As -1.462 -1.462 1.462", "As -1.462 1.462 -1.462", "Al -0.007 2.851 2.851", "Al 0.007 2.851 -2.851", "Al 0.007 -2.851 2.851", "Al -0.007 -2.851 -2.851", "Al 2.851 -0.007 2.851", "Al 2.851 0.007 -2.851", "Al 2.851 2.851 -0.007", "Al 2.851 -2.851 0.007", "Al -2.851 0.007 2.851", "Al -2.851 -0.007 -2.851", "Al -2.851 2.851 0.007", "Al -2.851 -2.851 -0.007"]}, "lattice_strain": {"method": "r²SCAN in VASP 6.6.1 (our patched build): the doped cell's stress, less the undoped cell's and corrected for the plane waves' cutoff and the forces left on its atoms, over the host's stiffness. This is the strain that would free the cell, to first order, averaged over the dopant's orientations. It includes the free carriers' own effect. The bands below are at the undoped lattice, and the gap's further change is the undoped host's under this strain, in r²SCAN.", "known_error": "Against measured lattices, for 17 dopants in Si, Ge, diamond, GaAs, GaSb and two oxides, the median error in the strain over the dopants' density was 0.25 Å³, or 9%, with every sign right, which passed our check. In those oxides, Nb's in SrTiO₃ was 1% too large, and Sn's in In₂O₃ 37% too small. It has no layered host.", "mean_linear_strain_percent": 0.115, "linear_strain_over_the_dopants'_density_ang3": 1.68, "gap's_further_change_eV": 0.005}, "bands": {"method": "Each method is a self-consistent run in VASP 6.6.1 (our patched build) on the structure above, with a Gaussian smearing of 0.08 eV and no spin–orbit coupling. Our own script unfolds its orbitals by projecting them on the host's Bloch states. A doped cell's band edge is where most of the weight of the host's edge state has gone, so the dopant's own states may lie in the gap beyond it. Where the dopant splits degenerate states, an edge or valley is the mean of those that fold onto one k-point of the cell. Changes are from the same cell with no dopant, and an edge's own shift is against the mean potential at the cores of the host's atoms beyond the dopant's neighbours. A share on an atom is that of the weight within all the atoms' spheres. Carriers count as free where over half of their orbital (or 35%, if that gives a whole number of them) lies on the host's few states nearest the edge, or nearly all on its nearest dozen, and the edge itself holds some. Two filled orbitals that share one such state evenly count as one. The plane waves reach 430 eV, with the PAW files Al_GW, As_GW and Ge_d_GW. Levels are from the doped cell's valence edge, and their ranges are over the k-points that were run. The dopant's own are the states with over a quarter of their weight on it, within the energies that were looked at.", "known_error": "Which of a dopant's carriers are bound, and its own levels, weren't checked against measurements, and one dopant in a cell can't be a mixture of charge states. Mo on 6.25% of In₂O₃'s In sites has no free electrons here in HSE06, though measured Mo-doped films have 2 to 5×10²⁰ cm⁻³. In our tests on F in ZnO and Al in Si, a cutoff of 620 eV with finer grids moved the meta-GGAs' change of gap, Fermi level and mass by at most 1%. For Al in 54 atoms of Si, a finer k-mesh moved HSE06's by 3%, 1% and under 1%. The array's shape matters. For 147 dopants in two shapes of cell, scaled to one concentration, r²SCAN's change of gap differed by a median of 0.012 eV (28% of it), and for one in ten by over 0.04 eV, or more than its own size.", "HSE06, a screened hybrid": {"k_mesh": "2×2×2, shifted off Γ", "spin": "It was started with a moment, and the array's moments are all parallel. An edge's level is the two spins' mean.", "outcome": "It gives no free carriers.", "moment_bohr_magnetons": {"cell": 1.0, "in_the_dopant's_sphere": 0.16, "in_its_neighbours'": 0.24}, "undoped_gap_eV": 2.086, "gap_change_eV": -0.007, "conduction_edge": {"shift_eV": -0.023, "weight_kept_percent": 99, "on_the_dopant_percent": 3.7, "minority_spin_over_majority_eV": 0.029}, "valence_edge": {"shift_eV": -0.016, "weight_kept_percent": 100, "on_the_dopant_percent": 0.7, "minority_spin_over_majority_eV": 0.014}, "gap_between_the_cell's_filled_and_empty_bands_at_the_k_points_run_eV": 0.056, "impurity_bands_in_the_gap": [{"spin": "majority", "range_at_its_few_k_points_eV": [1.43, 1.88], "on_the_dopant_percent": 31, "on_its_neighbours_percent": 42, "can_hold_electrons": 1}], "dopant's_own_levels": [{"shell": "s", "spin": "majority", "range_at_its_few_k_points_eV": [1.78, 1.78], "on_the_dopant_percent": 31}, {"shell": "s", "spin": "minority", "range_at_its_few_k_points_eV": [2.25, 2.25], "on_the_dopant_percent": 28}], "energies_looked_at_eV": [-1.0, 4.6], "notes": ["The cell's own gap is narrower than that between these edges, since other states lie between them.", "Its k-mesh is too coarse to give a wide band's mean level or filling, and may part one such band into several entries."]}, "r²SCAN, a meta-GGA": {"k_mesh": "6×6×6, shifted off Γ", "spin": "It was started with a moment, and the array's moments are all parallel. An edge's level is the two spins' mean.", "outcome": "It gives no free carriers to the host's bands. The Fermi level lies in a partly filled band of the dopant's own making.", "moment_bohr_magnetons": {"cell": 0.71, "in_the_dopant's_sphere": 0.11, "in_its_neighbours'": 0.18}, "undoped_gap_eV": 1.807, "gap_change_eV": -0.006, "conduction_edge": {"shift_eV": -0.022, "weight_kept_percent": 99, "on_the_dopant_percent": 4.0, "minority_spin_over_majority_eV": 0.014}, "valence_edge": {"shift_eV": -0.017, "weight_kept_percent": 100, "on_the_dopant_percent": 0.7, "minority_spin_over_majority_eV": 0.01}, "conduction_band_at_the_level_that_one_electron_for_each_dopant_would_reach": {"slope_over_the_undoped_band's": 0.97, "at_each_pair_of_k_points": [0.99, 0.95], "with_only_the_seven_nearest_put_down_to_the_array": 0.96, "with_the_array's_own_slowing": 0.91, "weight_kept_percent": 83, "on_the_dopant_percent": 8.8, "mostly_in_its_shell": "s", "on_the_replaced_atom_when_undoped_percent": 1.8}, "impurity_bands_in_the_gap": [{"spin": "majority", "mean_eV": 1.68, "range_eV": [1.34, 1.77], "filled_percent": 85, "on_the_dopant_percent": 30, "on_its_neighbours_percent": 43, "can_hold_electrons": 1}], "dopant's_own_levels": [{"shell": "s", "lies": "in the gap", "spin": "majority", "mean_eV": 1.68, "range_eV": [1.42, 1.77], "filled_percent": 85, "on_the_dopant_percent": 30}, {"shell": "s", "lies": "in the conduction band", "spin": "minority", "mean_eV": 1.9, "range_eV": [1.64, 1.99], "filled_percent": 14, "on_the_dopant_percent": 29}], "energies_looked_at_eV": [-1.0, 4.2]}, "TASK, a meta-GGA made for band gaps": {"k_mesh": "6×6×6, shifted off Γ", "spin": "It was started with a moment, and the array's moments are all parallel. An edge's level is the two spins' mean.", "outcome": "It gives no free carriers.", "moment_bohr_magnetons": {"cell": 0.97, "in_the_dopant's_sphere": 0.21, "in_its_neighbours'": 0.26}, "undoped_gap_eV": 2.452, "gap_change_eV": -0.012, "conduction_edge": {"shift_eV": -0.025, "weight_kept_percent": 99, "on_the_dopant_percent": 4.6, "minority_spin_over_majority_eV": 0.034}, "valence_edge": {"shift_eV": -0.013, "weight_kept_percent": 100, "on_the_dopant_percent": 0.7, "minority_spin_over_majority_eV": 0.018}, "gap_between_the_cell's_filled_and_empty_bands_at_the_k_points_run_eV": 0.052, "conduction_band_at_the_level_that_one_electron_for_each_dopant_would_reach": {"slope_over_the_undoped_band's": 0.98, "at_each_pair_of_k_points": [1.0, 0.97], "with_only_the_seven_nearest_put_down_to_the_array": 0.98, "with_the_array's_own_slowing": 0.95, "weight_kept_percent": 92, "on_the_dopant_percent": 7.6, "mostly_in_its_shell": "p", "on_the_replaced_atom_when_undoped_percent": 1.7}, "impurity_bands_in_the_gap": [{"spin": "majority", "mean_eV": 1.99, "range_eV": [1.7, 2.06], "filled_percent": 98, "on_the_dopant_percent": 31, "on_its_neighbours_percent": 47, "can_hold_electrons": 1}, {"spin": "minority", "mean_eV": 2.4, "range_eV": [2.12, 2.47], "filled_percent": 2, "on_the_dopant_percent": 32, "on_its_neighbours_percent": 44, "can_hold_electrons": 1}], "dopant's_own_levels": [{"shell": "s", "lies": "in the gap", "spin": "majority", "mean_eV": 1.99, "range_eV": [1.77, 2.06], "filled_percent": 98, "on_the_dopant_percent": 31}, {"shell": "s", "lies": "in the gap", "spin": "minority", "mean_eV": 2.4, "range_eV": [2.18, 2.47], "filled_percent": 2, "on_the_dopant_percent": 32}], "energies_looked_at_eV": [-1.0, 5.0], "notes": ["The cell's own gap is narrower than that between these edges, since other states lie between them."]}, "LAK, a meta-GGA made for gaps and bonding": {"k_mesh": "6×6×6, shifted off Γ", "spin": "It was started with a moment, and the array's moments are all parallel. An edge's level is the two spins' mean.", "outcome": "It gives no free carriers.", "moment_bohr_magnetons": {"cell": 0.96, "in_the_dopant's_sphere": 0.18, "in_its_neighbours'": 0.25}, "undoped_gap_eV": 2.167, "gap_change_eV": -0.012, "conduction_edge": {"shift_eV": -0.026, "weight_kept_percent": 99, "on_the_dopant_percent": 4.2, "minority_spin_over_majority_eV": 0.022}, "valence_edge": {"shift_eV": -0.015, "weight_kept_percent": 100, "on_the_dopant_percent": 0.8, "minority_spin_over_majority_eV": 0.014}, "gap_between_the_cell's_filled_and_empty_bands_at_the_k_points_run_eV": 0.026, "impurity_bands_in_the_gap": [{"spin": "majority", "mean_eV": 1.85, "range_eV": [1.53, 1.94], "filled_percent": 98, "on_the_dopant_percent": 30, "on_its_neighbours_percent": 44, "can_hold_electrons": 1}], "dopant's_own_levels": [{"shell": "s", "lies": "in the gap", "spin": "majority", "mean_eV": 1.85, "range_eV": [1.61, 1.94], "filled_percent": 98, "on_the_dopant_percent": 30}, {"shell": "s", "lies": "in the conduction band", "spin": "minority", "mean_eV": 2.27, "range_eV": [2.03, 2.38], "filled_percent": 2, "on_the_dopant_percent": 29}], "energies_looked_at_eV": [-1.0, 4.5], "notes": ["The cell's own gap is narrower than that between these edges, since other states lie between them."]}, "agreement": "The methods agree on the number of free carriers. At the undoped lattice the gap changes by no more than 0.01 eV in HSE06 and r²SCAN, and narrows in TASK and LAK."}, "run_times": ["PBEsol relaxation of a doped cell in VASP, 6 runs (64 atoms): 260 to 420 s each on 8 vCPUs (AMD EPYC, Intel Xeon).", "r²SCAN relaxation of a doped cell in VASP, 2 runs (64 atoms): 519 to 1,629 s each on 32 vCPUs (AMD EPYC, Intel Xeon).", "r²SCAN stress of the doped cell in VASP (64 atoms): 749 s on 32 vCPUs (AMD EPYC).", "r²SCAN stress of the undoped cell in VASP (64 atoms): 342 s on 32 vCPUs (AMD EPYC).", "r²SCAN bands of the doped cell in VASP (64 atoms): 689 s on 32 vCPUs (Intel Xeon).", "r²SCAN bands of the undoped cell in VASP (64 atoms): 396 s on 32 vCPUs (AMD EPYC).", "TASK bands of the doped cell in VASP (64 atoms): 1,107 s on 32 vCPUs (Intel Xeon).", "TASK bands of the undoped cell in VASP (64 atoms): 392 s on 32 vCPUs (Intel Xeon).", "LAK bands of the doped cell in VASP (64 atoms): 893 s on 32 vCPUs (Intel Xeon).", "LAK bands of the undoped cell in VASP (64 atoms): 369 s on 32 vCPUs (AMD EPYC).", "HSE06 bands of the doped cell in VASP (64 atoms): 2,138 s on 32 vCPUs (AMD EPYC).", "HSE06 bands of the undoped cell in VASP (64 atoms): 956 s on 32 vCPUs (AMD EPYC)."]}